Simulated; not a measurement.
{"formula": "SrCuW2O8", "space_group": "P-1", "property": "relaxed structure and formation energy", "method": {"name": "r²SCAN", "program": "dft", "known_error": "On oxides and halides in our tests, it missed measured formation enthalpies by 0.07 eV per atom and volumes by 1% on average. Its competing phases and elements may have used any of our builds. Put on one zero, their energies agreed within 0.13 meV per atom in nine of ten, but about one magnetic run in fifty ended in another state."}, "notes": ["A learned potential took the relaxation's first steps, and DFT finished it. No distortion of lower symmetry was looked for, except any that an order of spins or orbitals brings, so the crystal may be unstable against one.", "The values with spin–orbit coupling rest on a further run, with no atom moved and the spins started along c. All the others leave it out.", "The hull is built from a list of measured and predicted phases of these elements, in the same method. Most of those were relaxed by a learned potential and then loosely by DFT, which in a few left the potential's cell as it was.", "In our tests the cohesive energies of 22 transition metals missed by 0.4 eV per atom on average, and a compound carries its elements' errors in proportion.", "A label such as O1 counts that element's sites, in the structure's order.", "The formation energy is relative to fcc Sr (ferromagnetic in r²SCAN, unlike the real metal; the moments lower that metal by about 8 meV per Sr atom), fcc Cu, bcc W and O₂ molecules.", "Our list of phases has no other structure of this formula, so none was compared.", "Its gap is called direct or indirect in the zone of the magnetic cell, which is twice as large as the crystal's primitive cell and folds its bands.", "r²SCAN can choose the wrong magnetic order, or give one to a crystal that really has none."], "caution": "Some of these results are doubtful; see the notes after them.", "values": {"formation_energy_eV_per_atom": -2.295, "energy_above_hull_meV_per_atom": 49, "cohesive_energy_eV_per_atom": 5.99, "band_gap_eV": 1.51, "gap_is_direct": false, "least_direct_gap_eV": 1.68, "density_g_per_cm3": 6.59, "volume_Å3_per_atom": 13.59, "magnetic_order": "antiferromagnetic", "kind_of_order_is_decided_in_this_method": true, "net_moment_μB_per_formula_unit": 0.0, "formation_energy_with_spin_orbit_eV_per_atom": -2.286, "band_gap_with_spin_orbit_eV": 1.5, "dimensions_of_bonding": 3, "is_polar": false, "nearest_neighbours_Å": {"W–O": 1.75, "Cu–O": 1.89, "Sr–O": 2.45}, "neighbours": {"Sr": "6 O (2 at 2.45, 2 at 2.48 and 2 at 2.70 Å) [SrO₆ octahedron, uneven bonds, angles 82 to 98°; 4 more O at 3.50 to 3.54 Å]", "Cu": "6 O (2 at 1.89, 2 at 2.06 and 2 at 2.65 Å)", "W": "6 O at 1.75 to 2.18 Å [WO₆ octahedron, uneven bonds, angles 71 to 103°]", "O1": "1 Cu at 1.89 Å and 2 W at 1.94 and 2.16 Å", "O2": "1 W at 1.75 Å and 1 Sr at 2.45 Å", "O3": "1 W at 1.81 Å, 1 Cu at 2.06 Å (W–O–Cu 119°) and 1 Sr at 2.70 Å", "O4": "2 W at 1.87 and 2.18 Å (104° apart), 1 Sr at 2.48 Å and 1 Cu at 2.65 Å"}, "shortest_distances_of_other_pairs_Å": {"W–W": 3.2, "Cu–W": 3.33, "Sr–W": 3.8}, "lowest_mixture_of_other_formulas": [{"formula": "SrWO4", "space_group": "I4_1/a", "share_of_atoms": 0.5, "formation_energy_eV_per_atom": -2.89, "structure_is_from": "the Materials Project"}, {"formula": "WO3", "space_group": "Pbcn", "share_of_atoms": 0.333, "formation_energy_eV_per_atom": -2.313, "structure_is_from": "the Materials Project"}, {"formula": "CuO", "space_group": "C2/c", "share_of_atoms": 0.167, "formation_energy_eV_per_atom": -0.771, "structure_is_from": "the Materials Project"}], "energy_above_that_mixture_meV_per_atom": 49}, "structure": {"cell": {"a": 4.85, "b": 5.907, "c": 6.54, "alpha": 71.22, "beta": 90.33, "gamma": 68.26}, "sites": [["Sr", "1a", 0, 0, 0], ["Cu", "1f", 0.5, 0, 0.5], ["W", "2i", 0.2492, 0.5256, 0.659], ["O", "2i", 0.1608, 0.2993, 0.4858], ["O", "2i", 0.2098, 0.3328, 0.9143], ["O", "2i", 0.2953, 0.7922, 0.7129], ["O", "2i", 0.3565, 0.6963, 0.3363]], "relaxed_in": "r²SCAN", "before_relaxation": {"source": "a calculated one from the Alexandria database", "space_group": "P-1", "cell": {"a": 4.975, "b": 6.032, "c": 6.625, "alpha": 70.06, "beta": 89.19, "gamma": 68.19}, "sites": [["Sr", "1a", 0, 0, 0], ["Cu", "1f", 0.5, 0, 0.5], ["W", "2i", 0.245, 0.5282, 0.6517], ["O", "2i", 0.165, 0.2979, 0.4887], ["O", "2i", 0.2047, 0.3303, 0.9124], ["O", "2i", 0.2876, 0.7939, 0.7101], ["O", "2i", 0.3544, 0.6932, 0.3341]]}}, "notes_on_the_results": {"notes": ["Through its 6 O, Sr shares corners with 4 Cu and 8 W. Through its 6 O, Cu shares edges with 4 W, and corners with 4 Sr and 2 W. Through its 6 O, W shares edges with 2 Cu and 2 W, and corners with 4 Sr and 1 Cu.", "Without a U, the gap in r²SCAN of a compound with moments on an open d shell can be several times too narrow."]}, "run_times": {"relaxation_and_ground_state": ["The learned potential PET-MAD, first guess at the structure, which DFT may not use (12 atoms): 20 s on 4 vCPUs (AMD EPYC).", "r²SCAN single point, 6 runs (12 atoms): from 10 s (60 k-points, light settings) to 17 s (60 k-points, spin-polarised) on 4 vCPUs (AMD EPYC), summing to 86 s.", "r²SCAN single point, 9 runs (spin-polarised): from 9 s (24 atoms, 32 k-points, light settings) to 23 s (24 atoms, 120 k-points) on 16 vCPUs (AMD EPYC), summing to 1.9 min.", "r²SCAN relaxation (12 atoms, 60 k-points, spin-polarised, 7 steps): 12 s on 16 vCPUs (AMD EPYC).", "r²SCAN single point with band energies, 3 runs (24 atoms, spin-polarised): from 12 s (18 k-points, bands at 14 k-points) to 44 s (120 k-points, bands at 131 k-points) on 16 vCPUs (AMD EPYC), summing to 88 s.", "r²SCAN+SOC single point with band energies (24 atoms, 18 k-points, bands at 14 k-points): 35 s on 16 vCPUs (AMD EPYC).", "Together these used 73 vCPU-minutes."]}}